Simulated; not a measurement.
{"formula": "MgMoO4", "space_group": "Cmcm", "property": "spin–orbit splittings at the band edges", "method": {"name": "r²SCAN with spin–orbit coupling", "program": "dft", "known_error": "In our tests on 11 semiconductors with no atom heavier than tellurium, r²SCAN's split-off energies were typically 5% under the measured ones (in Carrier and Wei, arXiv:cond-mat/0403409), while its gaps are usually too narrow, and its spin splittings have had only one test against measurement (Sakano et al., arXiv:1205.3005)."}, "notes": ["The bands, and so the gap, were made self-consistent with spin–orbit coupling, with no atom moved.", "The crystal has an inversion, which with time reversal keeps every level twofold, so no band's spins are split.", "Coordinates of k are in the reciprocal axes of the conventional cell.", "The remaining notes are on the crystal's structure and ground state.", "In a wide-gap oxide of Ti, V, Nb, Ta, Mo or W, the gap in r²SCAN is typically 0 to 15% below the measured edge of absorption, by our tests."], "caution": "The crystal's structure or ground state is in some doubt; see the notes after the results.", "values": {"r²SCAN_gap_without_the_coupling_eV": 4.33, "r²SCAN_gap_with_the_coupling_eV": 4.33, "valence_top_at": "zone-boundary point k = (0, 1, 0)", "conduction_bottom_at": "Γ", "valence_spin_splitting_meV": 0, "valence_spin_splitting_coefficient_α_eV_Å": 0, "conduction_spin_splitting_meV": 0, "conduction_spin_splitting_coefficient_α_eV_Å": 0}, "measured": ["Measured on MgMoO4 (C2/m): band gap 4.97 eV (single crystal, optical absorption edge).", "Measured on MgMoO4 (C2/m): optical gap 4.97 eV (the energy at which the edge's Urbach tails converge, from 100 to 500 K, by optical absorption, on a single crystal)."], "structure": {"cell": {"a": 5.738, "b": 8.616, "c": 6.351}, "sites": [["Mg", "4a", 0, 0, 0], ["Mo", "4c", 0, 0.3562, 0.25], ["O", "8f", 0, 0.2376, 0.0296], ["O", "8g", 0.2421, 0.9763, 0.25]], "relaxed_in": "r²SCAN", "starting_structure": "a calculated one from the Open Quantum Materials Database"}, "ground_state": {"method": "r²SCAN", "program": "dft", "energy_above_hull_meV_per_atom": 8, "magnetic_order": "none"}, "notes_on_the_results": {"notes": ["Without the coupling, neither edge is a threefold level that lies clear of the other bands, so no split-off energy is given.", "The remaining notes are on the crystal's structure and ground state.", "The crystal lies 8 meV per atom above another structure of this formula, a measured one (COD 2300504) in space group C2/m."]}, "run_times": {"this_property": ["r²SCAN+SOC single point with band energies (12 atoms, 60 k-points, with a search for the band edges over many further k-points): 10 s on 16 vCPUs (AMD EPYC)."]}}